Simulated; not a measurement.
{"formula": "NaCaB5O6(OH)6·5H2O", "space_group": "P-1", "property": "the thermal expansion, the Grüneisen parameter, and the volume and bulk modulus when warm", "method": {"name": "quasi-harmonic phonons, starting from the crystal as relaxed in r²SCAN+rVV10", "program": "The DFT code; the learned potential PET-OMAD; the learned potential PET-MAD; the learned potential PET-OMat", "settings": {"functional": "r2SCAN", "axes": false}, "run_in": "r²SCAN+rVV10", "by_quantity": ["bulk modulus: r²SCAN+rVV10, Reuss's bound at 300 K", "Grüneisen parameter: r²SCAN+rVV10, quasi-harmonic to first order, at 300 K", "heat capacity: r²SCAN+rVV10, quasi-harmonic to first order, at constant pressure, with the electrons' part, if any, at 300 K", "linear thermal expansion: r²SCAN+rVV10, quasi-harmonic to first order, at 300 K; a mean over directions"], "in_general": "Phonons at a few wavevectors are calculated with the crystal pulled and pushed, after relaxing it in the chosen functional. Grüneisen's relation gives the expansion, at the volume of 0 K. Further anharmonicity and magnetic disorder are left out. For 50 simple crystals at 300 K, PBEsol and r²SCAN were typically 5–10% off measurement, and one time in ten a quarter off (Adachi, 2009; Corruccini and Gniewek, 1961; others). The DFT code gives the forces and stresses. Our own scripts take the compliance and the phonons by finite differences, and sum over the modes. Learned potentials, on structures that they relaxed, usually guide the choice of wavevectors and swelling.", "caveats": ["Learned potentials only chose its wavevectors and screened its stability.", "Here the full approximation takes each frequency as a straight line in the strain. In our test on seven cubic crystals, a fifth to a third of its rise over the first-order value came from that simplification.", "This first-order formula was chosen here over the full quasi-harmonic one because it matched measured expansions better, and this crystal may have been among those compared."]}, "caution": "Some of these results are doubtful; see the notes after them.", "structure": {"cell": {"a": 6.563, "b": 8.67, "c": 12.661, "alpha": 105.46, "beta": 90.37, "gamma": 108.47}, "sites": [["Na", "2i", 0.2472, 0.4759, 0.0006], ["Ca", "2i", 0.3014, 0.1427, 0.527], ["H", "2i", 0.0295, 0.7867, 0.5538], ["H", "2i", 0.0931, 0.5844, 0.8427], ["H", "2i", 0.0644, 0.0836, 0.7097], ["H", "2i", 0.0957, 0.0999, 0.919], ["H", "2i", 0.1255, 0.1452, 0.1085], ["H", "2i", 0.1158, 0.4009, 0.3254], ["H", "2i", 0.1289, 0.8226, 0.8168], ["H", "2i", 0.184, 0.4352, 0.6322], ["H", "2i", 0.2953, 0.0751, 0.7311], ["H", "2i", 0.3352, 0.1877, 0.9724], ["H", "2i", 0.2902, 0.5774, 0.4823], ["H", "2i", 0.3239, 0.8035, 0.0904], ["H", "2i", 0.3289, 0.7988, 0.9634], ["H", "2i", 0.4308, 0.5359, 0.6444], ["H", "2i", 0.3935, 0.3608, 0.8022], ["H", "2i", 0.4922, 0.4449, 0.1797], ["B", "2i", 0.1022, 0.6481, 0.2269], ["B", "2i", 0.2206, 0.7628, 0.4279], ["B", "2i", 0.2119, 0.1893, 0.2755], ["B", "2i", 0.3338, 0.9479, 0.2992], ["B", "2i", 0.4256, 0.8239, 0.7701], ["O", "2i", 0.0036, 0.4844, 0.8642], ["O", "2i", 0.0619, 0.1108, 0.1722], ["O", "2i", 0.0738, 0.8408, 0.4949], ["O", "2i", 0.093, 0.6241, 0.3296], ["O", "2i", 0.1474, 0.317, 0.3539], ["O", "2i", 0.1866, 0.1897, 0.9813], ["O", "2i", 0.2103, 0.7982, 0.2083], ["O", "2i", 0.2104, 0.0634, 0.3317], ["O", "2i", 0.2186, 0.148, 0.7133], ["O", "2i", 0.2385, 0.7617, 0.8165], ["O", "2i", 0.32, 0.4322, 0.6024], ["O", "2i", 0.3378, 0.6988, 0.4943], ["O", "2i", 0.3822, 0.8961, 0.3938], ["O", "2i", 0.3939, 0.7734, 0.0229], ["O", "2i", 0.4324, 0.2643, 0.2419], ["O", "2i", 0.4633, 0.9704, 0.7426], ["O", "2i", 0.4847, 0.4645, 0.8557]], "relaxed_in": "r²SCAN+rVV10", "starting_structure": "a measured one from the Crystallography Open Database"}, "values": {"mean_linear_thermal_expansion_at_300_K_by_r²SCAN+rVV10_in_10⁻⁶/K": 19.5, "mean_linear_thermal_expansion_from_300_to_1000_K_by_r²SCAN+rVV10_in_10⁻⁶/K": null, "mean_Grüneisen_parameter_at_300_K_by_r²SCAN+rVV10": 0.99, "thermal_pressure_coefficient_at_300_K_by_r²SCAN+rVV10_in_MPa/K": 2.36, "Reuss_bulk_modulus_at_300_K_by_r²SCAN+rVV10_in_GPa": "37.7 (and 43.2 at 0 K without vibrations)", "heat_capacity_at_constant_pressure_at_300_K_by_r²SCAN+rVV10_in_J/(K·mol_of_atoms)": 12.1, "volume_at_300_K_with_vibrations_by_r²SCAN+rVV10_in_Å³_per_atom": "8.37 (and 8.19 without them)", "mean_linear_thermal_expansion_at_300_K_in_the_full_quasi-harmonic_approximation_by_r²SCAN+rVV10_in_10⁻⁶/K": 21.7, "share_of_the_positive_part_of_the_expansion_at_300_K_that_modes_with_a_negative_Grüneisen_parameter_cancel_by_r²SCAN+rVV10_in_%": 1}, "notes_on_the_results": {"notes": ["Thermal expansion, quasi-harmonic to first order, in the DFT code with r²SCAN+rVV10. The phonons are frozen waves at the 6 distinct wavevectors of a superlattice 16.6 Å across, in supercells of up to 320 atoms, with the crystal pulled and pushed by up to 0.8%. The modes that bend and part the layers lie in a small part of the zone, so our own scripts interpolate the force constants to a dense mesh, leaving out the long-range field of any polar mode. As a check, a set that samples the zone more coarsely (the 4 distinct wavevectors of a superlattice 13.1 Å across, in supercells of up to 160 atoms) gives a mean coefficient of 19.5 × 10⁻⁶/K and a mean Grüneisen parameter of 0.99.", "At 300 K the mean linear coefficient is 19.5 × 10⁻⁶/K. The mean coefficient is 9.0 at 100 K, 15.9 at 200 K, 21.6 at 400 K, 23.0 at 500 K and 24.5 at 700 K. By 1000 K its mean length has changed by over 1.7%, beyond which this first-order theory isn't trusted. At face value, and if the crystal stays solid, it gives 25.3 at 1000 K, 25.4 at 1300 K and an average of 23.7 from 300 to 1000 K, which isn't counted as a result. The modes and the stiffness are kept as at 0 K, so a real crystal's coefficient usually rises further when hot.", "At 300 K the coefficient is the mean Grüneisen parameter, 0.99, times the heat capacity, 2.39 J/(K cm³), over three times the bulk modulus, 40.4 GPa by Reuss's bound, all at the volume that zero-point motion gives at 0 K. The first two multiply to the thermal pressure coefficient, by which the pressure rises at fixed volume: 2.36 MPa/K. The full quasi-harmonic approximation, which lets the crystal soften as it swells, gives 21.7 × 10⁻⁶/K, and in insulators tends to overshoot. Here the full approximation takes each frequency as a straight line in the strain. In our test on seven cubic crystals, a fifth to a third of its rise over the first-order value came from that simplification.", "The lowest third of the modes, at 208 cm⁻¹ on average and with 74% of their kinetic energy on O, have a Grüneisen parameter of 1.27, and add 15.9 × 10⁻⁶/K to the mean coefficient. For the middle third (673 cm⁻¹, 48% on H) those are 0.51 and 3.2, and for the highest (2139 cm⁻¹, 66% on H) 0.36 and 0.3. In the coarser set of wavevectors the parameters differ from these by up to 0.01, and the frequencies by up to 1%. Modes with a negative Grüneisen parameter cancel under 1% of what the rest adds. In the coarser set that share is 1%.", "Zero-point motion changes the static crystal's volume by +1.08%, and warming to 300 K by a further +1.03%, which makes 8.37 Å³ per atom. That takes the bulk modulus from the static crystal's 43.2 GPa to 37.7. The heat capacity at 300 K is 11.9 J/(K·mol of atoms) at constant volume, and 12.1 at constant pressure.", "The calculated modes' frequencies follow, in cm⁻¹ at the volume of 0 K, with each one's Grüneisen parameter under an even pressure in brackets. At Γ: 62 (0.16), 64 (0.92), 83 (1.16), 83 (0.96), 86 (−0.04), 88 (−0.10), 96 (0.82), 97 (0.70), 105 (0.63), 108 (0.84), 109 (1.12), 114 (0.93), 119 (0.80), 129 (1.09), 134 (1.24), 136 (1.18), 136 (1.05), 140 (0.96), 143 (1.91), 149 (1.22), 150 (1.62), 152 (1.55), 155 (1.16), 161 (1.59), 162 (1.35), 165 (1.38), 169 (1.42), 170 (1.60), 174 (1.16), 176 (1.39), 176 (1.37), 188 (1.39), 191 (1.12), 192 (0.86), 197 (1.61), 197 (1.83), 202 (1.85), 202 (2.12), 205 (1.73), 205 (2.01), 210 (1.21), 211 (1.66), 214 (1.82), 215 (2.08), 218 (2.43), 229 (2.27), 231 (1.61), 237 (2.00), 242 (1.48), 245 (1.70), 250 (1.70), 250 (1.55), 253 (2.02), 266 (1.77), 269 (1.01), 270 (1.14), 273 (1.65), 276 (1.95), 280 (1.59), 284 (1.63), 294 (0.92), 297 (1.00), 299 (1.31), 307 (1.23), 314 (1.02), 317 (1.28), 319 (1.07), 325 (1.01), 336 (0.80), 338 (1.42), 351 (0.73), 352 (0.57), 359 (0.78), 376 (0.66), 384 (0.56), 385 (0.67), 390 (0.71), 399 (0.83), 407 (0.80), 423 (0.53), 433 (0.45), 439 (0.54), 441 (0.74), 453 (0.62), 457 (0.46), 479 (0.39), 483 (0.46), 486 (0.61), 490 (0.84), 530 (0.46), 532 (0.56), 534 (0.48), 537 (0.62), 542 (0.21), 553 (0.58), 553 (0.34), 554 (0.47), 561 (0.43), 569 (0.56), 572 (1.02), 582 (0.40), 587 (0.47), 591 (0.53), 599 (0.38), 605 (0.33), 608 (0.80), 615 (0.32), 618 (0.94), 625 (0.22), 638 (0.47), 641 (0.24), 643 (0.51), 650 (0.32), 650 (0.49), 655 (0.21), 661 (0.64), 668 (0.32), 672 (0.50), 673 (0.47), 678 (0.52), 683 (0.64), 693 (0.48), 695 (0.70), 698 (0.50), 713 (0.59), 719 (0.34), 721 (0.33), 725 (0.37), 726 (0.57), 732 (0.47), 738 (0.49), 743 (0.39), 746 (0.33), 754 (0.53), 763 (0.76), 778 (0.57), 786 (0.63), 796 (0.67), 797 (0.55), 801 (0.76), 807 (0.32), 817 (0.59), 821 (0.49), 841 (0.32), 846 (0.38), 860 (0.32), 862 (0.54), 868 (0.40), 874 (0.43), 877 (0.39), 897 (0.32), 897 (0.36), 902 (0.38), 924 (0.90), 929 (0.49), 934 (0.43), 937 (0.73), 942 (0.50), 949 (0.38), 966 (0.35), 967 (0.58), 987 (0.35), 991 (0.39), 1003 (0.29), 1005 (0.42), 1016 (0.30), 1025 (0.28), 1031 (0.37), 1039 (0.40), 1070 (0.41), 1072 (0.29), 1088 (0.41), 1096 (0.31), 1113 (0.27), 1127 (0.55), 1131 (0.38), 1147 (0.38), 1156 (0.37), 1163 (0.38), 1227 (0.37), 1228 (0.27), 1244 (0.40), 1246 (0.56), 1277 (0.44), 1285 (0.47), 1337 (0.32), 1343 (0.33), 1350 (0.43), 1356 (0.46), 1377 (0.27), 1398 (0.29), 1433 (0.20), 1446 (0.23), 1473 (0.17), 1475 (0.21), 1595 (−0.02), 1596 (−0.03), 1640 (0.03), 1644 (0.05), 1655 (0.00), 1661 (−0.01), 1674 (0.02), 1682 (0.02), 2 × 1694 (0.08), 2755 (−1.40), 2763 (−1.37), 3250 (−0.32), 3251 (−0.31), 3267 (−0.39), 3269 (−0.42), 3301 (−0.43), 3301 (−0.44), 3348 (−0.30), 3349 (−0.46), 3389 (−0.46), 3411 (−0.18), 3415 (−0.24), 3422 (−0.55), 3443 (−0.40), 3447 (−0.40), 3500 (−0.12), 3503 (−0.14), 3507 (−0.16), 3510 (−0.13), 3514 (−0.15), 3525 (−0.18), 3552 (−0.18), 3552 (−0.17), 3614 (−0.19), 3615 (−0.19), 3631 (−0.10), 3639 (−0.10), 3677 (−0.32), 3678 (−0.32), 3719 (−0.13), 3724 (−0.12). At q = (0, 1/2, 1/2): 39 (0.84), 50 (0.09), 56 (0.49), 61 (0.54), 73 (1.27), 77 (0.03), 91 (1.24), 94 (−0.33), 97 (1.54), 99 (0.77), 107 (1.10), 108 (0.85), 111 (1.17), 120 (1.62), 121 (1.08), 124 (1.13), 128 (2.16), 130 (1.74), 132 (0.90), 132 (1.63), 142 (1.13), 145 (0.61), 146 (1.41), 151 (1.48), 154 (1.05), 157 (1.57), 158 (1.16), 161 (1.20), 162 (1.50), 165 (1.58), 172 (1.23), 174 (1.48), 177 (1.06), 179 (1.63), 187 (1.06), 188 (1.74), 192 (1.42), 195 (1.64), 195 (1.91), 202 (1.71), 203 (1.54), 205 (2.12), 208 (1.99), 211 (1.66), 214 (1.61), 214 (1.54), 220 (1.96), 224 (2.14), 228 (1.92), 232 (1.54), 232 (2.08), 237 (1.49), 242 (1.57), 244 (1.36), 248 (2.08), 250 (2.09), 267 (1.59), 272 (1.68), 273 (1.20), 275 (1.86), 277 (1.27), 284 (1.58), 285 (1.12), 293 (0.87), 294 (1.34), 300 (0.98), 307 (1.63), 315 (0.95), 318 (1.14), 321 (0.83), 328 (0.98), 329 (0.93), 338 (0.95), 344 (0.77), 351 (0.65), 367 (0.96), 369 (0.77), 370 (0.56), 384 (0.64), 391 (0.72), 404 (0.82), 409 (0.70), 426 (0.61), 428 (0.72), 441 (0.64), 443 (0.54), 454 (0.65), 458 (0.67), 472 (0.32), 474 (0.42), 482 (0.58), 491 (0.58), 533 (0.26), 536 (0.20), 536 (0.43), 538 (0.66), 538 (0.73), 542 (0.51), 550 (0.38), 553 (0.55), 565 (0.42), 569 (0.43), 581 (0.60), 585 (1.19), 591 (0.45), 596 (0.36), 602 (0.38), 611 (0.40), 614 (0.46), 616 (0.55), 619 (0.27), 622 (0.56), 624 (0.61), 639 (0.24), 643 (0.56), 649 (0.47), 656 (0.09), 658 (0.35), 663 (0.49), 665 (0.58), 668 (0.48), 674 (0.62), 676 (0.44), 681 (0.57), 695 (0.41), 698 (0.84), 704 (0.45), 716 (0.44), 724 (0.50), 724 (0.41), 725 (0.67), 728 (0.44), 731 (0.42), 739 (0.32), 744 (0.36), 746 (0.35), 759 (0.77), 761 (0.51), 776 (0.70), 790 (0.54), 792 (0.63), 795 (0.65), 799 (0.61), 810 (0.34), 815 (0.68), 831 (0.50), 838 (0.36), 845 (0.44), 858 (0.44), 867 (0.47), 875 (0.36), 875 (0.32), 879 (0.40), 889 (0.35), 903 (0.31), 912 (0.37), 926 (0.58), 927 (0.65), 929 (0.62), 931 (0.70), 949 (0.39), 957 (0.46), 958 (0.67), 967 (0.31), 983 (0.32), 988 (0.41), 1006 (0.28), 1016 (0.32), 1022 (0.39), 1040 (0.38), 1045 (0.39), 1050 (0.34), 1060 (0.39), 1072 (0.37), 1106 (0.38), 1107 (0.48), 1109 (0.18), 1119 (0.21), 1139 (0.50), 1141 (0.54), 1156 (0.32), 1164 (0.36), 1229 (0.34), 1234 (0.40), 1244 (0.35), 1247 (0.48), 1275 (0.45), 1288 (0.45), 1336 (0.37), 1340 (0.34), 1370 (0.39), 1371 (0.46), 1376 (0.33), 1387 (0.31), 1446 (0.14), 1459 (0.22), 1468 (0.14), 1482 (0.23), 1595 (−0.02), 1596 (−0.02), 2 × 1641 (0.03), 1655 (0.01), 1661 (0.00), 1677 (0.02), 1680 (0.02), 1694 (0.08), 1696 (0.08), 2760 (−1.39), 2765 (−1.37), 3257 (−0.29), 3257 (−0.28), 3266 (−0.40), 3269 (−0.44), 3306 (−0.44), 3310 (−0.42), 3348 (−0.29), 3350 (−0.48), 3390 (−0.44), 3415 (−0.20), 3417 (−0.32), 3425 (−0.47), 3442 (−0.38), 3451 (−0.37), 3503 (−0.09), 3506 (−0.17), 3511 (−0.12), 3511 (−0.14), 3516 (−0.13), 3519 (−0.24), 3554 (−0.17), 3555 (−0.18), 3616 (−0.19), 3618 (−0.19), 3630 (−0.10), 3641 (−0.13), 3681 (−0.31), 3681 (−0.27), 3720 (−0.13), 3734 (−0.10). At q = (1/4, 0, −1/2): 48 (0.14), 55 (0.02), 59 (1.03), 68 (0.30), 80 (0.23), 84 (−0.21), 86 (1.18), 94 (1.08), 95 (0.16), 100 (1.02), 104 (1.38), 111 (1.03), 112 (1.13), 114 (1.02), 120 (1.31), 126 (1.05), 126 (1.04), 132 (1.26), 137 (1.27), 140 (1.25), 140 (1.29), 142 (1.17), 144 (1.42), 149 (1.76), 154 (1.13), 155 (1.77), 158 (1.09), 160 (1.08), 166 (1.36), 169 (1.39), 169 (1.25), 173 (1.71), 175 (1.35), 178 (1.60), 188 (1.68), 190 (1.48), 194 (1.55), 198 (1.11), 200 (1.52), 204 (2.01), 207 (1.76), 209 (1.88), 211 (1.82), 211 (1.47), 213 (2.12), 220 (1.48), 221 (1.99), 226 (1.95), 227 (1.97), 231 (1.57), 236 (1.79), 240 (1.88), 245 (1.47), 246 (1.68), 250 (1.85), 256 (1.62), 268 (1.79), 268 (1.40), 273 (1.87), 273 (1.42), 278 (1.62), 283 (1.42), 286 (1.21), 292 (1.26), 297 (1.17), 301 (0.97), 308 (1.39), 310 (0.93), 318 (0.85), 319 (1.27), 319 (1.41), 333 (1.05), 341 (0.91), 344 (0.75), 353 (0.77), 360 (0.87), 367 (0.59), 379 (0.55), 383 (0.67), 389 (0.63), 405 (0.67), 408 (0.74), 425 (0.65), 428 (0.56), 440 (0.53), 447 (0.79), 455 (0.67), 457 (0.68), 476 (0.32), 481 (0.43), 484 (0.56), 489 (0.56), 527 (0.51), 530 (0.51), 532 (0.55), 536 (0.53), 537 (0.39), 550 (0.35), 551 (0.43), 556 (0.49), 562 (0.40), 569 (0.54), 578 (0.54), 583 (0.57), 584 (0.37), 587 (0.63), 604 (0.39), 607 (0.34), 613 (0.66), 614 (0.33), 625 (0.35), 625 (0.74), 631 (0.51), 636 (0.40), 643 (0.52), 647 (0.32), 649 (0.47), 657 (0.37), 658 (0.71), 670 (0.50), 673 (0.51), 679 (0.46), 681 (0.60), 685 (0.41), 690 (0.45), 699 (0.60), 711 (0.45), 715 (0.59), 718 (0.42), 723 (0.36), 728 (0.50), 729 (0.43), 738 (0.43), 742 (0.42), 746 (0.43), 748 (0.36), 752 (0.53), 762 (0.66), 776 (0.66), 785 (0.61), 791 (0.66), 796 (0.70), 801 (0.43), 809 (0.45), 816 (0.68), 833 (0.40), 840 (0.35), 853 (0.56), 860 (0.40), 867 (0.28), 872 (0.51), 878 (0.28), 887 (0.36), 892 (0.35), 900 (0.39), 905 (0.40), 926 (0.63), 927 (0.62), 930 (0.73), 935 (0.72), 948 (0.42), 957 (0.49), 959 (0.51), 969 (0.35), 985 (0.36), 994 (0.40), 1005 (0.38), 1008 (0.28), 1016 (0.34), 1026 (0.27), 1039 (0.35), 1054 (0.41), 1065 (0.32), 1077 (0.40), 1094 (0.43), 1101 (0.35), 1119 (0.35), 1124 (0.49), 1136 (0.45), 1147 (0.27), 1161 (0.36), 1172 (0.35), 1229 (0.33), 1231 (0.28), 1252 (0.42), 1261 (0.58), 1279 (0.45), 1288 (0.46), 1335 (0.36), 1340 (0.39), 1354 (0.37), 1360 (0.36), 1384 (0.30), 1397 (0.30), 1438 (0.18), 1442 (0.22), 1472 (0.17), 1474 (0.22), 1597 (−0.02), 1598 (−0.03), 1639 (0.03), 1641 (0.03), 1654 (0.00), 1660 (−0.01), 1670 (0.01), 1679 (0.01), 1692 (0.08), 1693 (0.08), 2769 (−1.37), 2777 (−1.34), 3252 (−0.30), 3253 (−0.32), 3266 (−0.41), 3279 (−0.41), 3307 (−0.41), 3310 (−0.44), 3346 (−0.41), 3358 (−0.30), 3391 (−0.46), 3416 (−0.20), 3423 (−0.52), 3425 (−0.28), 3443 (−0.40), 3448 (−0.36), 3502 (−0.12), 3505 (−0.12), 3509 (−0.14), 3514 (−0.18), 3520 (−0.14), 3525 (−0.16), 2 × 3553 (−0.18), 3616 (−0.19), 3622 (−0.18), 3631 (−0.10), 3641 (−0.10), 2 × 3678 (−0.33), 3720 (−0.12), 3724 (−0.12). At q = (1/4, −1/2, 0): 52 (0.35), 64 (−0.56), 69 (1.13), 75 (−0.33), 81 (0.11), 87 (0.78), 88 (1.06), 92 (1.05), 95 (1.58), 101 (0.97), 104 (1.33), 108 (0.86), 114 (1.23), 117 (1.12), 118 (1.21), 124 (1.44), 127 (1.20), 132 (1.53), 134 (1.33), 138 (1.62), 141 (1.81), 141 (0.95), 150 (1.22), 152 (1.24), 154 (1.63), 155 (1.34), 156 (1.31), 163 (1.37), 164 (1.36), 168 (1.37), 169 (1.40), 173 (1.38), 177 (1.72), 2 × 180 (1.47), 190 (1.59), 194 (1.55), 198 (1.44), 199 (1.40), 204 (1.78), 205 (1.90), 209 (1.83), 211 (1.95), 213 (1.67), 214 (1.70), 216 (1.65), 221 (1.97), 225 (1.78), 227 (1.89), 231 (1.59), 234 (1.85), 240 (1.43), 240 (2.10), 244 (1.38), 246 (1.62), 254 (1.90), 268 (1.38), 269 (1.80), 272 (1.91), 276 (1.50), 282 (1.43), 286 (1.23), 289 (1.21), 292 (1.03), 294 (1.08), 301 (1.07), 303 (1.47), 308 (1.35), 314 (1.09), 320 (1.02), 324 (0.85), 332 (0.95), 342 (0.96), 344 (0.74), 356 (0.54), 358 (0.76), 365 (0.96), 368 (0.63), 382 (0.66), 392 (0.74), 410 (0.72), 413 (0.75), 426 (0.74), 429 (0.70), 440 (0.55), 443 (0.59), 446 (0.54), 457 (0.74), 478 (0.40), 482 (0.40), 485 (0.53), 490 (0.58), 524 (0.46), 527 (0.59), 532 (0.41), 537 (0.59), 544 (0.22), 547 (0.53), 549 (0.44), 551 (0.43), 565 (0.39), 569 (0.66), 575 (0.65), 584 (0.51), 594 (0.41), 595 (0.47), 601 (0.62), 605 (0.30), 612 (0.47), 617 (0.48), 622 (0.27), 624 (0.46), 629 (0.76), 635 (0.48), 643 (0.40), 645 (0.37), 652 (0.48), 654 (0.51), 662 (0.55), 666 (0.47), 675 (0.43), 678 (0.55), 681 (0.39), 683 (0.57), 694 (0.48), 699 (0.68), 709 (0.39), 718 (0.50), 721 (0.49), 723 (0.43), 729 (0.47), 733 (0.59), 733 (0.36), 736 (0.38), 747 (0.32), 748 (0.41), 751 (0.50), 765 (0.66), 775 (0.75), 783 (0.62), 793 (0.64), 798 (0.59), 799 (0.60), 805 (0.43), 820 (0.63), 832 (0.46), 845 (0.36), 852 (0.43), 855 (0.45), 865 (0.56), 875 (0.30), 879 (0.31), 881 (0.31), 894 (0.39), 900 (0.37), 902 (0.33), 924 (0.50), 926 (0.74), 930 (0.83), 933 (0.70), 942 (0.45), 955 (0.40), 966 (0.43), 971 (0.41), 982 (0.36), 990 (0.39), 1004 (0.30), 1023 (0.33), 1026 (0.33), 1042 (0.37), 1048 (0.39), 1053 (0.41), 1059 (0.38), 1073 (0.41), 1096 (0.26), 1100 (0.27), 1109 (0.50), 1117 (0.38), 1137 (0.44), 1144 (0.35), 1157 (0.39), 1171 (0.34), 1230 (0.29), 1240 (0.35), 1244 (0.41), 1259 (0.58), 1279 (0.44), 1289 (0.45), 1334 (0.34), 1336 (0.34), 1358 (0.41), 1365 (0.47), 1380 (0.27), 1390 (0.28), 1444 (0.18), 1451 (0.19), 1470 (0.19), 1475 (0.22), 1597 (−0.02), 1598 (−0.02), 1638 (0.02), 1640 (0.03), 1654 (0.01), 1661 (0.00), 1673 (0.01), 1678 (0.01), 1691 (0.07), 1693 (0.07), 2770 (−1.37), 2783 (−1.33), 3254 (−0.36), 3256 (−0.32), 3272 (−0.37), 3279 (−0.36), 3303 (−0.45), 3309 (−0.42), 3345 (−0.44), 3356 (−0.29), 3391 (−0.47), 3417 (−0.20), 3417 (−0.25), 3423 (−0.54), 3442 (−0.39), 3448 (−0.38), 3502 (−0.11), 3506 (−0.12), 3511 (−0.19), 3512 (−0.14), 3517 (−0.13), 3521 (−0.19), 3553 (−0.18), 3556 (−0.18), 3616 (−0.19), 3620 (−0.19), 3631 (−0.10), 3638 (−0.11), 2 × 3680 (−0.31), 3721 (−0.13), 3729 (−0.11). At q = (1/2, 0, 0): 60 (−1.32), 67 (−0.67), 72 (0.39), 76 (0.90), 80 (1.06), 85 (0.71), 86 (0.61), 94 (0.17), 96 (1.29), 99 (0.62), 108 (1.21), 114 (0.95), 115 (0.94), 125 (1.20), 128 (1.19), 131 (0.81), 132 (1.04), 132 (1.15), 137 (1.18), 143 (0.81), 146 (2.22), 148 (1.10), 151 (1.33), 151 (1.78), 153 (1.16), 157 (1.54), 160 (1.43), 163 (1.44), 163 (1.12), 169 (1.54), 175 (2.01), 177 (1.23), 182 (1.96), 184 (1.72), 188 (1.63), 188 (1.90), 191 (2.08), 199 (1.26), 200 (1.63), 206 (1.16), 2 × 208 (1.61), 209 (2.35), 214 (1.54), 215 (1.35), 216 (1.57), 219 (2.24), 222 (1.72), 226 (1.79), 227 (1.35), 242 (1.93), 243 (1.89), 246 (1.45), 247 (1.89), 253 (1.25), 257 (2.10), 270 (1.33), 271 (1.90), 272 (1.99), 273 (1.55), 278 (1.53), 284 (1.43), 288 (1.19), 291 (1.10), 292 (1.56), 302 (1.25), 304 (0.86), 307 (1.31), 313 (1.20), 316 (1.09), 321 (1.29), 324 (0.61), 341 (0.80), 344 (0.87), 352 (0.84), 355 (0.92), 369 (0.59), 370 (0.49), 376 (0.65), 390 (0.60), 404 (0.67), 410 (0.67), 427 (0.71), 429 (0.53), 440 (0.59), 442 (0.94), 453 (0.62), 460 (0.54), 476 (0.46), 481 (0.33), 486 (0.44), 488 (0.47), 522 (0.74), 524 (0.51), 533 (0.40), 533 (0.47), 539 (0.49), 546 (0.27), 550 (0.47), 558 (0.40), 559 (0.49), 566 (0.38), 574 (0.66), 580 (0.51), 587 (0.39), 589 (0.32), 607 (0.68), 609 (0.40), 615 (0.31), 616 (0.40), 623 (0.49), 628 (0.44), 630 (0.59), 632 (0.51), 637 (0.38), 643 (0.40), 649 (0.51), 657 (0.82), 663 (0.59), 673 (0.54), 674 (0.51), 676 (0.34), 679 (0.79), 687 (0.21), 699 (0.43), 703 (0.63), 706 (0.41), 717 (0.56), 718 (0.48), 726 (0.37), 731 (0.37), 734 (0.30), 743 (0.62), 745 (0.44), 749 (0.36), 750 (0.36), 753 (0.47), 759 (0.64), 772 (0.75), 780 (0.66), 790 (0.58), 798 (0.65), 801 (0.47), 802 (0.58), 822 (0.60), 842 (0.32), 842 (0.35), 846 (0.54), 861 (0.51), 862 (0.36), 880 (0.26), 882 (0.29), 883 (0.34), 887 (0.45), 905 (0.39), 906 (0.39), 922 (0.66), 928 (0.94), 928 (0.50), 937 (0.64), 942 (0.61), 955 (0.39), 967 (0.52), 973 (0.35), 986 (0.37), 990 (0.40), 1000 (0.35), 1010 (0.20), 1017 (0.43), 1026 (0.28), 1046 (0.33), 1061 (0.33), 1067 (0.40), 1076 (0.39), 1103 (0.34), 1105 (0.47), 1106 (0.39), 1110 (0.50), 1138 (0.44), 1146 (0.27), 1171 (0.37), 1171 (0.32), 1229 (0.27), 1232 (0.34), 1256 (0.44), 1277 (0.59), 1280 (0.45), 1289 (0.46), 1330 (0.36), 1332 (0.37), 1363 (0.33), 1363 (0.35), 1375 (0.31), 1390 (0.31), 1439 (0.20), 1439 (0.17), 1466 (0.21), 1474 (0.21), 1598 (−0.02), 1600 (−0.03), 1636 (0.02), 1640 (0.03), 1653 (0.01), 1659 (−0.01), 1669 (0.00), 1676 (0.00), 2 × 1692 (0.08), 2778 (−1.35), 2784 (−1.33), 3252 (−0.31), 3253 (−0.30), 3265 (−0.43), 3278 (−0.40), 3311 (−0.40), 3312 (−0.45), 3343 (−0.42), 3361 (−0.25), 3393 (−0.49), 3417 (−0.19), 3421 (−0.23), 3424 (−0.62), 3442 (−0.39), 3446 (−0.35), 3501 (−0.09), 3507 (−0.19), 3508 (−0.09), 3511 (−0.13), 3518 (−0.24), 3526 (−0.13), 2 × 3552 (−0.18), 3619 (−0.18), 3619 (−0.17), 3629 (−0.10), 3636 (−0.10), 3677 (−0.34), 3677 (−0.33), 2 × 3721 (−0.12). At q = (1/2, 1/2, 1/2): 61 (−1.14), 69 (−0.10), 71 (0.26), 75 (1.18), 76 (0.80), 78 (0.35), 91 (0.74), 99 (−0.38), 103 (1.40), 104 (0.23), 106 (1.47), 112 (1.34), 112 (1.64), 120 (0.73), 124 (1.27), 128 (1.41), 129 (1.59), 134 (1.26), 135 (1.53), 139 (1.37), 141 (1.67), 144 (1.46), 145 (1.60), 149 (1.37), 153 (1.80), 154 (1.41), 159 (1.22), 159 (1.37), 165 (1.11), 167 (1.75), 174 (1.40), 178 (1.76), 180 (1.48), 180 (1.58), 185 (1.68), 186 (1.64), 195 (1.23), 202 (1.28), 203 (1.37), 205 (1.13), 206 (1.75), 206 (2.04), 208 (2.19), 213 (1.72), 216 (2.03), 218 (1.53), 224 (1.56), 224 (1.71), 226 (1.54), 230 (1.64), 234 (1.53), 238 (2.33), 242 (1.67), 250 (2.10), 259 (1.43), 260 (1.77), 266 (1.39), 270 (2.10), 270 (1.48), 276 (1.93), 280 (1.16), 288 (1.20), 291 (1.35), 294 (1.01), 295 (1.05), 299 (1.15), 303 (0.90), 309 (1.25), 312 (1.35), 315 (1.21), 323 (0.96), 331 (1.30), 341 (0.80), 342 (0.71), 352 (0.43), 359 (0.62), 363 (0.88), 364 (0.77), 382 (0.66), 390 (0.83), 410 (0.72), 412 (0.66), 429 (0.36), 432 (0.52), 433 (0.91), 435 (0.86), 450 (0.55), 461 (0.79), 483 (0.38), 484 (0.43), 488 (0.48), 490 (0.54), 517 (0.60), 519 (0.62), 532 (0.15), 532 (0.38), 545 (0.45), 547 (0.27), 551 (0.40), 553 (0.58), 567 (0.43), 569 (0.69), 573 (0.52), 581 (0.63), 591 (0.39), 596 (0.42), 600 (0.35), 610 (0.52), 611 (0.45), 617 (0.55), 619 (0.30), 626 (0.56), 630 (0.62), 633 (0.43), 635 (0.21), 643 (0.61), 646 (0.54), 655 (0.67), 661 (0.36), 665 (0.66), 677 (0.54), 679 (0.57), 682 (0.62), 692 (0.31), 695 (0.41), 702 (0.50), 716 (0.40), 717 (0.33), 718 (0.60), 721 (0.37), 733 (0.53), 737 (0.59), 737 (0.27), 737 (0.39), 746 (0.43), 748 (0.34), 753 (0.41), 756 (0.69), 771 (0.77), 781 (0.63), 792 (0.65), 796 (0.63), 803 (0.49), 805 (0.63), 815 (0.55), 843 (0.34), 844 (0.35), 850 (0.55), 857 (0.48), 873 (0.42), 875 (0.29), 880 (0.42), 884 (0.36), 886 (0.29), 896 (0.36), 901 (0.40), 927 (0.61), 927 (0.45), 928 (0.84), 931 (0.88), 952 (0.59), 954 (0.34), 957 (0.43), 976 (0.32), 986 (0.35), 991 (0.44), 1003 (0.28), 1024 (0.29), 1033 (0.38), 1036 (0.36), 1048 (0.42), 1049 (0.35), 1066 (0.38), 1073 (0.43), 1090 (0.25), 1093 (0.29), 1113 (0.50), 1115 (0.60), 1141 (0.35), 1142 (0.27), 1163 (0.34), 1168 (0.36), 1229 (0.29), 1237 (0.30), 1248 (0.50), 1273 (0.61), 1283 (0.43), 1287 (0.47), 1334 (0.34), 1338 (0.30), 1350 (0.45), 1351 (0.40), 1384 (0.26), 1390 (0.26), 1443 (0.23), 1443 (0.18), 1471 (0.19), 1473 (0.22), 1598 (−0.02), 1600 (−0.02), 1637 (0.01), 1638 (0.03), 1653 (0.01), 1660 (0.00), 1670 (0.00), 1677 (0.01), 1689 (0.07), 1691 (0.07), 2782 (−1.34), 2789 (−1.32), 3252 (−0.33), 3256 (−0.34), 3279 (−0.35), 3287 (−0.39), 3302 (−0.44), 3303 (−0.43), 3345 (−0.42), 3360 (−0.27), 3392 (−0.49), 3419 (−0.21), 3422 (−0.51), 3422 (−0.28), 3441 (−0.38), 3446 (−0.39), 3500 (−0.14), 3502 (−0.12), 3510 (−0.15), 3513 (−0.15), 3519 (−0.13), 3522 (−0.20), 3553 (−0.17), 3554 (−0.17), 2 × 3618 (−0.18), 3630 (−0.10), 3636 (−0.10), 3678 (−0.33), 3679 (−0.33), 3722 (−0.13), 3723 (−0.12). Here q is in the reciprocal axes of the conventional cell.", "In DFT the crystal is stable at the wavevectors that were calculated, at the volume that it has at rest, and hasn't been tested elsewhere. It is stable throughout the zone in the learned potentials PET-OMAD, PET-MAD and PET-OMat, on structures that the potentials relaxed and DFT didn't. Left out are defects, melting and other changes of phase, and any anharmonicity beyond the modes' shift with strain. In our test in r²SCAN+rVV10 on four simple layered crystals, none of them a halide, the mean coefficient was up to 15% off the measured one, and an axis's up to a third."], "on_the_method": {"caveats": ["In DFT the crystal is stable at the wavevectors that were calculated, at the volume that it has at rest, and hasn't been tested elsewhere. It is stable throughout the zone in the learned potentials PET-OMAD, PET-MAD and PET-OMat, on structures that the potentials relaxed and DFT didn't. Left out are defects, melting and other changes of phase, and any anharmonicity beyond the modes' shift with strain. In our test in r²SCAN+rVV10 on four simple layered crystals, none of them a halide, the mean coefficient was up to 15% off the measured one, and an axis's up to a third."]}}, "run_times": {"this_calculation": ["The learned potential PET-OMAD, relaxation, and quasi-harmonic phonons in supercells (80-atom unit cell): 22 min on 16 vCPUs (AMD EPYC).", "The learned potential PET-MAD, relaxation, and quasi-harmonic phonons in supercells (80-atom unit cell): 39 min on 16 vCPUs (AMD EPYC).", "The learned potential PET-OMat, relaxation, and quasi-harmonic phonons in supercells (80-atom unit cell): 13 min on 16 vCPUs (Intel Xeon).", "r²SCAN+rVV10 single point, 1936 runs: from 10 s (80 atoms, 18 k-points) to 3.7 min (320 atoms, 6 k-points) on 16 vCPUs, summing to 25 h.", "Together these used 420 vCPU-hours."]}}